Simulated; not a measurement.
{"subject": "A step of wet etching: the Al–O bond of Al(OH)₂(H₂O)–OSi(OH)₃, attacked in water by oxalic acid, with 3 further water molecules", "context": "The cluster is a free molecule that stands for one site of a silicate of Al, with no lattice to hold it. A metal starts with at most four neighbours here, fewer than it has in many solids, and so may react far more easily than its film. Its levels include its uptake of water, which is taken to be fast, so they aren't like for like with a nonmetal's. It can take up only the case's own few waters, which it shares with any second metal, so it may still have too few. The etchant is met in oxalic acid. Clusters and etchants are crossed systematically, so this needn't be a workable etch, and one step's rate isn't a film's etch rate.", "cluster_smiles": "O[Si](O)(O)[O:2][Al:1]([OH])([OH])<-[OH2]", "etchant_smiles": "[OH:3]C(=O)C(O)=O", "numbered_atoms": "1 is the centre, 2 leaves it, and 3 or an atom like it attacks. Protons on N, O, S and halogens are free to move, so the names are of the starting forms.", "total_charge": 0, "method": {"search": "A learned potential (OrbMol-v2), with a correction for the solvent that we fitted to DFT, searched at random for the complexes, intermediates and saddles, with protons passing directly or by way of the other molecules. It kept only paths on which the named etchant breaks the named bond, though a water may bind the centre too, and which leave the cluster's other bonds whole. So an attack by another of the molecules, on another bond or on a capping group may be faster. It also left out structures with a further bridge to a metal, which can be much lower. Most of that search ran on a quicker network that we taught to copy the potential, which then refined the lowest. A second search tried more of the waters on each metal, and other ways of sharing them and their protons, at the minima and saddles of the likelier paths, and a third did so again at those that then seemed to decide the barrier. DFT converged those that seemed clearly lower, and ωB97M-V chose among them. B3LYP-D4 binds each of a metal's ligands about 10 kJ/mol more weakly than ωB97M-V. That, and its liking for H₃O⁺, were then allowed for in choosing those forms, the paths and the side wells. All structures are closed shells, so no path by way of radicals, or of the solid's own electrons and holes, was searched.", "structures_and_vibrations": "B3LYP-D4 in PySCF, in a C-PCM continuum of water with SMD's radii (but at least 2 Å for metals), then converged the lowest candidates, followed each saddle downhill to both its ends by relaxations in short steps, and gave the vibrations, by differences of its forces. Its basis is def2-SVP on H to F, and def2-TZVP on heavier atoms without the main groups' f functions, with diffuse functions on N, chalcogens and halogens. Every structure, vibration and energy here is from DFT or beyond. ", "energies": "Final energies are single points by PySCF, in the def2-TZVPD basis with density fitting, in SMD's continuum of water at 25 °C, with SMD18's radii for Br and I and at least 2 Å for each metal. Elements past Kr have def2's scalar-relativistic core potentials, and there is no other relativity, no spin–orbit coupling and no counterpoise correction. The second continuum is C-PCM, with 1.2 times the van der Waals radii (1.32 Å for H, and at least 2.4 Å for metals) and no surface tensions. The values in a vacuum are on the same structures. There most ions with two or more negative charges don't bind their last electrons, which only the basis holds in. CCSD(T) is a composite estimate of its basis limit in a vacuum, with ωB97M-V's solvation energy added: Hartree–Fock in quadruple zeta, MP2's correlation extrapolated from triple and quadruple zeta (both by PySCF), and Psi4's DLPNO-CCSD(T) less its local MP2 in triple zeta, with its normal cut-offs, but for a tight one on pairs and looser ones on triples. The bases are jun-cc-pV(n+d)Z for H, B to F and Al to Cl, cc-pwCVnZ for the d block, and aug-cc-pwCVnZ less its highest diffuse shell for the heavier p block, with core potentials from Cu on. The d block's outer cores and the heavier p block's d shells are correlated, and other cores are frozen. On 14 small reactions of ours, the local approximation was 0.014 eV (0.6% of their mean size) from canonical CCSD(T) on average, and at most 0.04 eV (3%), and bound every complex a little too weakly.", "charges_and_bond_orders": "Charges, Wiberg's bond orders (both in intrinsic atomic orbitals) and frontier levels are ωB97M-V's in SMD. Atoms are numbered by their lines in that point's own structure, and angles are in degrees.", "free_energies": "A free energy adds to each method's energy the zero-point and thermal terms of a rigid rotor and harmonic oscillator, with Grimme's free-rotor entropy for soft modes, at 1 mol/L. Each state is the lowest arrangement that was found for it, with no symmetry number or entropy of conformers, so values are for one bond. Changes of conformer and of hydrogen bonds, the moves of protons away from an intermediate's centre or within the reactants' and products' complexes, and a metal's uptake of water are all taken to be fast.", "barriers_and_rates": "The barrier is the largest rise in free energy along the path, from the separate reactants, their complex, or any intermediate that is reached before that rise's top. B3LYP-D4, with estimated thermal terms, judges which minima off the path are so reached. But where such a minimum seemed deep enough to raise the barrier, and its way in lay within about 30 kJ/mol of that top, ωB97M-V at 25 °C settles it for all methods. Every method's barrier is along the path that is lowest by ωB97M-V, which needn't be its own lowest. Rates are Eyring's, with no tunnelling or recrossing. The continuum is that of pure water at 25 °C at every temperature, which is a rough stand-in for a hot or concentrated bath, and its own entropy is counted in the energy. Bringing molecules together costs a gas's entropy here, so a barrier from the separate reactants probably grows too fast with temperature, by roughly 15 kJ/mol in 100 K, and these rates give no reliable activation energy."}, "known_errors": "These calculations missed their check against measurements, in every method. On 31 measured rates of molecules in water, ωB97M-V's barriers are 13 kJ/mol (17%) off on average, which is over a hundredfold in rate. It orders 49 of 53 clearly different pairs of molecules' rates rightly, but its differences are about as far off as the measured ones are large. Against 19 etch rates of Si, Ge and their compounds, each taken as one site's barrier, it's 27 kJ/mol (30%) off, and orders only 16 of 21 clear pairs rightly, so it doesn't predict selectivities. Its 22 activation energies are 30 kJ/mol (51%) too low on average. No molecule tested an oxidation, fluoride's attack on Si, or any bond of Si or Ge but Si–O, and nothing tested HfO₂, ZrO₂, a low-k film or any III–V compound but AlN. For metals, ωB97M-V's barriers are 15 kJ/mol (29%) too low on average for eight exchanges on dissolved Al and Ga. Against nine etch rates of metals' oxides they are 44 (54%) too low, and order only 8 of 14 clear pairs rightly. In our own tests, three new searches in place of the one, with an earlier and less thorough way of following them up, moved 102 barriers by 4 kJ/mol (6%) on average, 13 of them by over 10, and by at most 26. Converging and vibrating the structures again in a triple-zeta basis on every atom moved 21 smaller cases' barriers by 1.2 kJ/mol (1.4%) on average, and by at most 4. The forces leave out the grid's response. Adding it, on a finer grid, moved 34 structures' free energies by 0.3 kJ/mol on average (0.4% of a typical barrier), and by at most 3.", "separate_reactants": {"about": "The zero of every level is the cluster alone at 1 mol/L, and the etchant together with its waters at 1 mol/L, each in the continuum. Its metal has taken up no more water there, so the other levels include any that it then binds.", "cluster": {"centre": "Al2", "centre's_charge": 1.58, "centre's_neighbours": [{"atoms": "Al2–O5", "group": "O(Si), which leaves", "length_ang": 1.746, "bond_order": 0.56, "charge": -1.08, "hydrogen_bonds_accepted": 0}, {"atoms": "Al2–O1", "group": "OH", "length_ang": 1.735, "bond_order": 0.66, "charge": -0.99, "hydrogen_bonds_accepted": 0, "angle_from_the_leaving_atom": 117}, {"atoms": "Al2–O3", "group": "OH", "length_ang": 1.735, "bond_order": 0.66, "charge": -0.99, "hydrogen_bonds_accepted": 0, "angle_from_the_leaving_atom": 111}, {"atoms": "Al2–O4", "group": "OH₂", "length_ang": 1.889, "bond_order": 0.37, "charge": -0.72, "hydrogen_bonds_accepted": 0, "angle_from_the_leaving_atom": 98}], "highest_filled_eV": -10.998, "lowest_empty_eV": 0.437}, "etchant_with_its_waters": {"molecules": "C₂H₂O₄ + 3 H₂O", "highest_filled_eV": -10.812, "imaginary_modes_counted_as_real_per_cm": ["71i"]}}, "mechanism": "binding first: the metal takes a new group, beside its waters or in place of one, and the bond breaks afterwards", "lowest_path_found": [{"point": "the reactants' complex", "molecules": "AlSiH₁₃O₉²⁺ + C₂O₄²⁻ + H₂O", "free_energy_at_25_C_kJ_per_mol": {"ωB97M-V": -34.5, "PBE0-D3(BJ)": -34.5, "r²SCAN-D4": -46.0, "LC-ωPBE-D3(BJ)": -34.8, "ωB97M-V in C-PCM": -20.1}, "energy_without_thermal_terms_by_ωB97M-V_kJ_per_mol": -116.1, "centre": "Al6", "centre's_charge": 1.49, "centre's_neighbours": [{"atoms": "Al6–O5", "group": "O(Si), which leaves", "length_ang": 1.781, "bond_order": 0.53, "charge": -1.07, "hydrogen_bonds_accepted": 0}, {"atoms": "Al6–O7", "group": "OH₂", "length_ang": 1.958, "bond_order": 0.35, "charge": -0.7, "hydrogen_bonds_accepted": 0, "angle_from_the_leaving_atom": 92}, {"atoms": "Al6–O8", "group": "OH₂", "length_ang": 1.932, "bond_order": 0.36, "charge": -0.72, "hydrogen_bonds_accepted": 0, "angle_from_the_leaving_atom": 94}, {"atoms": "Al6–O9", "group": "OH₂", "length_ang": 1.965, "bond_order": 0.34, "charge": -0.69, "hydrogen_bonds_accepted": 0, "angle_from_the_leaving_atom": 178}, {"atoms": "Al6–O16", "group": "OH₂", "length_ang": 1.908, "bond_order": 0.38, "charge": -0.73, "hydrogen_bonds_accepted": 0, "angle_from_the_leaving_atom": 93}, {"atoms": "Al6–O17", "group": "OH₂", "length_ang": 1.935, "bond_order": 0.37, "charge": -0.73, "hydrogen_bonds_accepted": 0, "angle_from_the_leaving_atom": 96}]}, {"point": "saddle 1", "what": "Between the two ends of its descents, Al6–O12 forms.", "unstable_mode_per_cm": "92i", "that_mode_mostly_changes": ["Al6–O12"], "free_energy_at_25_C_kJ_per_mol": {"ωB97M-V": 3.2, "PBE0-D3(BJ)": 0.0, "r²SCAN-D4": -10.0, "LC-ωPBE-D3(BJ)": 4.5, "ωB97M-V in C-PCM": 19.1}, "energy_without_thermal_terms_by_ωB97M-V_kJ_per_mol": -84.1, "centre": "Al6", "centre's_charge": 1.53, "centre's_neighbours": [{"atoms": "Al6–O5", "group": "O(Si), which leaves", "length_ang": 1.757, "bond_order": 0.58, "charge": -1.07, "hydrogen_bonds_accepted": 0}, {"atoms": "Al6–O7", "group": "OH₂", "length_ang": 1.929, "bond_order": 0.37, "charge": -0.7, "hydrogen_bonds_accepted": 0, "angle_from_the_leaving_atom": 89}, {"atoms": "Al6–O8", "group": "OH₂", "length_ang": 1.897, "bond_order": 0.4, "charge": -0.73, "hydrogen_bonds_accepted": 0, "angle_from_the_leaving_atom": 92}, {"atoms": "Al6–O9", "group": "OH₂", "length_ang": 1.887, "bond_order": 0.39, "charge": -0.74, "hydrogen_bonds_accepted": 0, "angle_from_the_leaving_atom": 149}, {"atoms": "Al6–O12", "group": "O(C)", "length_ang": 2.762, "bond_order": 0.1, "charge": -0.67, "hydrogen_bonds_accepted": 1, "angle_from_the_leaving_atom": 86}, {"atoms": "Al6–O16", "group": "OH₂", "length_ang": 1.848, "bond_order": 0.42, "charge": -0.73, "hydrogen_bonds_accepted": 0, "angle_from_the_leaving_atom": 111}]}, {"point": "intermediate 1", "what": "an intermediate with the bond whole, and a new group other than water on the metal", "molecules": "AlSiC₂H₁₁O₁₂ + 2 H₂O", "free_energy_at_25_C_kJ_per_mol": {"ωB97M-V": -48.1, "PBE0-D3(BJ)": -42.9, "r²SCAN-D4": -53.5, "LC-ωPBE-D3(BJ)": -46.2, "ωB97M-V in C-PCM": -41.0}, "energy_without_thermal_terms_by_ωB97M-V_kJ_per_mol": -128.0, "centre": "Al6", "centre's_charge": 1.46, "centre's_neighbours": [{"atoms": "Al6–O5", "group": "O(Si), which leaves", "length_ang": 1.764, "bond_order": 0.53, "charge": -1.06, "hydrogen_bonds_accepted": 0}, {"atoms": "Al6–O7", "group": "OH₂", "length_ang": 1.953, "bond_order": 0.35, "charge": -0.71, "hydrogen_bonds_accepted": 0, "angle_from_the_leaving_atom": 92}, {"atoms": "Al6–O8", "group": "OH₂", "length_ang": 1.981, "bond_order": 0.33, "charge": -0.69, "hydrogen_bonds_accepted": 0, "angle_from_the_leaving_atom": 178}, {"atoms": "Al6–O9", "group": "OH₂", "length_ang": 1.935, "bond_order": 0.36, "charge": -0.72, "hydrogen_bonds_accepted": 0, "angle_from_the_leaving_atom": 96}, {"atoms": "Al6–O15", "group": "O(C)", "length_ang": 1.885, "bond_order": 0.42, "charge": -0.66, "hydrogen_bonds_accepted": 0, "angle_from_the_leaving_atom": 95}, {"atoms": "Al6–O17", "group": "OH₂", "length_ang": 1.936, "bond_order": 0.36, "charge": -0.73, "hydrogen_bonds_accepted": 0, "angle_from_the_leaving_atom": 92}], "imaginary_modes_counted_as_real_per_cm": ["28i"]}, {"point": "saddle 2", "what": "Between the two ends of its descents, Al6–O15 forms.", "unstable_mode_per_cm": "71i", "that_mode_mostly_changes": ["Al6–O15"], "free_energy_at_25_C_kJ_per_mol": {"ωB97M-V": -21.2, "PBE0-D3(BJ)": -22.8, "r²SCAN-D4": -27.9, "LC-ωPBE-D3(BJ)": -20.3, "ωB97M-V in C-PCM": -11.3}, "energy_without_thermal_terms_by_ωB97M-V_kJ_per_mol": -104.3, "centre": "Al6", "centre's_charge": 1.51, "centre's_neighbours": [{"atoms": "Al6–O5", "group": "O(Si), which leaves", "length_ang": 1.741, "bond_order": 0.58, "charge": -1.06, "hydrogen_bonds_accepted": 0}, {"atoms": "Al6–O7", "group": "OH₂", "length_ang": 1.857, "bond_order": 0.42, "charge": -0.73, "hydrogen_bonds_accepted": 0, "angle_from_the_leaving_atom": 110}, {"atoms": "Al6–O8", "group": "OH₂", "length_ang": 1.901, "bond_order": 0.39, "charge": -0.74, "hydrogen_bonds_accepted": 0, "angle_from_the_leaving_atom": 97}, {"atoms": "Al6–O9", "group": "OH₂", "length_ang": 1.977, "bond_order": 0.34, "charge": -0.69, "hydrogen_bonds_accepted": 0, "angle_from_the_leaving_atom": 88}, {"atoms": "Al6–O10", "group": "O(C)", "length_ang": 1.811, "bond_order": 0.48, "charge": -0.68, "hydrogen_bonds_accepted": 0, "angle_from_the_leaving_atom": 142}, {"atoms": "Al6–O15", "group": "O(C)", "length_ang": 2.986, "bond_order": 0.06, "charge": -0.65, "hydrogen_bonds_accepted": 2, "angle_from_the_leaving_atom": 78}]}, {"point": "intermediate 2", "what": "an intermediate with the bond whole, and a new group other than water on the metal", "molecules": "AlSiC₂H₉O₁₁ + 3 H₂O", "free_energy_at_25_C_kJ_per_mol": {"ωB97M-V": -94.5, "PBE0-D3(BJ)": -89.9, "r²SCAN-D4": -96.5, "LC-ωPBE-D3(BJ)": -92.7, "ωB97M-V in C-PCM": -98.0}, "energy_without_thermal_terms_by_ωB97M-V_kJ_per_mol": -178.5, "centre": "Al6", "centre's_charge": 1.45, "centre's_neighbours": [{"atoms": "Al6–O5", "group": "O(Si), which leaves", "length_ang": 1.791, "bond_order": 0.51, "charge": -1.07, "hydrogen_bonds_accepted": 0}, {"atoms": "Al6–O7", "group": "OH₂", "length_ang": 1.955, "bond_order": 0.35, "charge": -0.71, "hydrogen_bonds_accepted": 0, "angle_from_the_leaving_atom": 91}, {"atoms": "Al6–O8", "group": "OH₂", "length_ang": 1.943, "bond_order": 0.36, "charge": -0.71, "hydrogen_bonds_accepted": 0, "angle_from_the_leaving_atom": 92}, {"atoms": "Al6–O9", "group": "OH₂", "length_ang": 1.935, "bond_order": 0.35, "charge": -0.72, "hydrogen_bonds_accepted": 0, "angle_from_the_leaving_atom": 95}, {"atoms": "Al6–O10", "group": "O(C)", "length_ang": 1.903, "bond_order": 0.39, "charge": -0.67, "hydrogen_bonds_accepted": 0, "angle_from_the_leaving_atom": 176}, {"atoms": "Al6–O15", "group": "O(C)", "length_ang": 1.935, "bond_order": 0.36, "charge": -0.65, "hydrogen_bonds_accepted": 1, "angle_from_the_leaving_atom": 93}]}, {"point": "saddle 3", "what": "Between the two ends of its descents, H33 moves from O18 to O5.", "unstable_mode_per_cm": "402i", "that_mode_mostly_changes": ["O5–H33", "O18–H33"], "free_energy_at_25_C_kJ_per_mol": {"ωB97M-V": -49.5, "PBE0-D3(BJ)": -50.4, "r²SCAN-D4": -60.9, "LC-ωPBE-D3(BJ)": -51.9, "ωB97M-V in C-PCM": -45.2}, "energy_without_thermal_terms_by_ωB97M-V_kJ_per_mol": -122.5, "centre": "Al6", "centre's_charge": 1.44, "centre's_neighbours": [{"atoms": "Al6–O5", "group": "O(Si), which leaves", "length_ang": 1.891, "bond_order": 0.4, "charge": -0.97, "hydrogen_bonds_accepted": 1}, {"atoms": "Al6–O7", "group": "OH₂", "length_ang": 1.974, "bond_order": 0.34, "charge": -0.71, "hydrogen_bonds_accepted": 0, "angle_from_the_leaving_atom": 94}, {"atoms": "Al6–O8", "group": "OH", "length_ang": 1.816, "bond_order": 0.51, "charge": -0.94, "hydrogen_bonds_accepted": 1, "angle_from_the_leaving_atom": 94}, {"atoms": "Al6–O9", "group": "OH₂", "length_ang": 2.008, "bond_order": 0.32, "charge": -0.69, "hydrogen_bonds_accepted": 0, "angle_from_the_leaving_atom": 86}, {"atoms": "Al6–O12", "group": "O(C)", "length_ang": 1.914, "bond_order": 0.39, "charge": -0.66, "hydrogen_bonds_accepted": 0, "angle_from_the_leaving_atom": 170}, {"atoms": "Al6–O15", "group": "O(C)", "length_ang": 1.91, "bond_order": 0.38, "charge": -0.66, "hydrogen_bonds_accepted": 0, "angle_from_the_leaving_atom": 89}], "other_changing_bonds": [{"atoms": "O5–H33", "length_ang": 1.271, "bond_order": 0.35}, {"atoms": "O18–H33", "length_ang": 1.156, "bond_order": 0.47}]}, {"point": "intermediate 3", "what": "an intermediate with the bond whole, and a new group other than water on the metal", "molecules": "AlSiC₂H₉O₁₁ + 3 H₂O", "free_energy_at_25_C_kJ_per_mol": {"ωB97M-V": -57.0, "PBE0-D3(BJ)": -56.2, "r²SCAN-D4": -63.6, "LC-ωPBE-D3(BJ)": -58.5, "ωB97M-V in C-PCM": -59.7}, "energy_without_thermal_terms_by_ωB97M-V_kJ_per_mol": -135.7, "centre": "Al6", "centre's_charge": 1.46, "centre's_neighbours": [{"atoms": "Al6–O5", "group": "OH(Si), which leaves", "length_ang": 1.982, "bond_order": 0.33, "charge": -0.87, "hydrogen_bonds_accepted": 0}, {"atoms": "Al6–O7", "group": "OH₂", "length_ang": 1.952, "bond_order": 0.36, "charge": -0.71, "hydrogen_bonds_accepted": 0, "angle_from_the_leaving_atom": 89}, {"atoms": "Al6–O8", "group": "OH", "length_ang": 1.809, "bond_order": 0.51, "charge": -0.93, "hydrogen_bonds_accepted": 1, "angle_from_the_leaving_atom": 94}, {"atoms": "Al6–O9", "group": "OH₂", "length_ang": 1.951, "bond_order": 0.35, "charge": -0.71, "hydrogen_bonds_accepted": 0, "angle_from_the_leaving_atom": 88}, {"atoms": "Al6–O12", "group": "O(C)", "length_ang": 1.901, "bond_order": 0.39, "charge": -0.66, "hydrogen_bonds_accepted": 0, "angle_from_the_leaving_atom": 170}, {"atoms": "Al6–O15", "group": "O(C)", "length_ang": 1.916, "bond_order": 0.38, "charge": -0.65, "hydrogen_bonds_accepted": 1, "angle_from_the_leaving_atom": 87}]}, {"point": "saddle 4", "what": "Between the two ends of its descents, Al6–O5 breaks.", "unstable_mode_per_cm": "38i", "that_mode_mostly_changes": ["O5–Al6"], "free_energy_at_25_C_kJ_per_mol": {"ωB97M-V": -37.6, "PBE0-D3(BJ)": -35.5, "r²SCAN-D4": -41.3, "LC-ωPBE-D3(BJ)": -35.5, "ωB97M-V in C-PCM": -32.3}, "energy_without_thermal_terms_by_ωB97M-V_kJ_per_mol": -115.7, "centre": "Al6", "centre's_charge": 1.51, "centre's_neighbours": [{"atoms": "Al6–O5", "group": "OH(Si), which leaves", "length_ang": 3.043, "bond_order": 0.07, "charge": -0.91, "hydrogen_bonds_accepted": 0}, {"atoms": "Al6–O7", "group": "OH", "length_ang": 1.778, "bond_order": 0.57, "charge": -0.93, "hydrogen_bonds_accepted": 1, "angle_from_the_leaving_atom": 82}, {"atoms": "Al6–O8", "group": "OH₂", "length_ang": 1.892, "bond_order": 0.39, "charge": -0.73, "hydrogen_bonds_accepted": 0, "angle_from_the_leaving_atom": 84}, {"atoms": "Al6–O9", "group": "OH₂", "length_ang": 1.856, "bond_order": 0.41, "charge": -0.73, "hydrogen_bonds_accepted": 0, "angle_from_the_leaving_atom": 173}, {"atoms": "Al6–O12", "group": "O(C)", "length_ang": 1.885, "bond_order": 0.41, "charge": -0.67, "hydrogen_bonds_accepted": 0, "angle_from_the_leaving_atom": 80}, {"atoms": "Al6–O15", "group": "O(C)", "length_ang": 1.883, "bond_order": 0.4, "charge": -0.66, "hydrogen_bonds_accepted": 0, "angle_from_the_leaving_atom": 71}], "other_imaginary_modes_counted_as_real_per_cm": ["25i"]}, {"point": "the products' complex", "molecules": "AlC₂H₇O₈ + SiH₄O₄ + 2 H₂O", "free_energy_at_25_C_kJ_per_mol": {"ωB97M-V": -66.3, "PBE0-D3(BJ)": -64.5, "r²SCAN-D4": -73.4, "LC-ωPBE-D3(BJ)": -66.3, "ωB97M-V in C-PCM": -62.5}, "energy_without_thermal_terms_by_ωB97M-V_kJ_per_mol": -148.7, "centre": "Al6", "centre's_charge": 1.47, "centre's_neighbours": [{"atoms": "Al6–O5", "group": "OH(Si), which leaves", "length_ang": 5.77, "bond_order": 0, "charge": -0.92, "hydrogen_bonds_accepted": 0}, {"atoms": "Al6–O7", "group": "OH", "length_ang": 1.803, "bond_order": 0.52, "charge": -0.92, "hydrogen_bonds_accepted": 1}, {"atoms": "Al6–O8", "group": "OH₂", "length_ang": 1.958, "bond_order": 0.34, "charge": -0.69, "hydrogen_bonds_accepted": 0}, {"atoms": "Al6–O10", "group": "O(C)", "length_ang": 1.913, "bond_order": 0.37, "charge": -0.64, "hydrogen_bonds_accepted": 1}, {"atoms": "Al6–O15", "group": "O(C)", "length_ang": 1.908, "bond_order": 0.39, "charge": -0.67, "hydrogen_bonds_accepted": 0}, {"atoms": "Al6–O16", "group": "OH₂", "length_ang": 1.951, "bond_order": 0.36, "charge": -0.72, "hydrogen_bonds_accepted": 0}, {"atoms": "Al6–O17", "group": "OH₂", "length_ang": 1.951, "bond_order": 0.36, "charge": -0.72, "hydrogen_bonds_accepted": 0}]}], "barrier": {"at_25_C_kJ_per_mol": {"ωB97M-V": 56.9, "PBE0-D3(BJ)": 54.4, "r²SCAN-D4": 55.2, "LC-ωPBE-D3(BJ)": 57.2, "ωB97M-V in C-PCM": 65.6}, "range_over_the_methods_kJ_per_mol": 11.2, "that_range_as_percent_of_ωB97M-V's_barrier": 20, "by_ωB97M-V_it_runs": "from intermediate 2 to saddle 4", "its_parts_by_ωB97M-V_kJ_per_mol": {"energy_in_a_vacuum": 147.3, "the_continuum": -84.5, "zero_point_energy": -4.9, "thermal_enthalpy": -0.6, "minus_T_times_entropy": -0.4}, "the_same_rise_by_the_structures'_B3LYP-D4_kJ_per_mol": 60.3}, "rates": [{"celsius": 25, "barrier_by_ωB97M-V_kJ_per_mol": 56.9, "log10_of_the_rate_per_second_with_1_mol_per_L_of_etchant": {"ωB97M-V": 2.8, "PBE0-D3(BJ)": 3.3, "r²SCAN-D4": 3.1, "LC-ωPBE-D3(BJ)": 2.8, "ωB97M-V in C-PCM": 1.3}}, {"celsius": 80, "barrier_by_ωB97M-V_kJ_per_mol": 57.2, "log10_of_the_rate_per_second_with_1_mol_per_L_of_etchant": {"ωB97M-V": 4.4, "PBE0-D3(BJ)": 4.8, "r²SCAN-D4": 4.7, "LC-ωPBE-D3(BJ)": 4.4, "ωB97M-V in C-PCM": 3.1}}], "net_reaction": {"about": "That bond's reaction with the neutral reagent, between separate molecules in the continuum with no explicit water, each at 1 mol/L but for water, which is pure. Against eight measured equilibria, ωB97M-V's net reactions are 28 kJ/mol (109%) too favourable for the four in which HF replaces a borate's OH, and 6 (47%) off on average for the rest.", "smiles": "O=C(O)C(=O)O + [OH][Al]([OH])(<-[OH2])[O][Si](O)(O)O >> O=C(O)C(=O)[O][Al]([OH])([OH])<-[OH2] + O[Si](O)(O)O", "free_energy_at_25_C_kJ_per_mol": {"ωB97M-V": -4.9, "PBE0-D3(BJ)": -7.6, "r²SCAN-D4": -7.0, "LC-ωPBE-D3(BJ)": -5.5, "CCSD(T)": -0.5, "ωB97M-V in C-PCM": -3.0}, "energy_without_thermal_terms_by_ωB97M-V_kJ_per_mol": -0.4}, "starts_in_the_search": 8942, "series": ["M(OH)₂(H₂O)–OSi(OH)₃, in which what changes is the element M", "Al(OH)₂(H₂O)–OSi(OH)₃ with each etchant"], "structures_ang": {"the separate cluster": ["O 0.134 1.216 2.750", "Al 0.740 0.417 1.334", "O 2.472 0.324 1.316", "O 0.028 -1.332 1.302", "O 0.112 0.955 -0.204", "Si -0.574 0.390 -1.535", "O 0.335 0.539 -2.889", "O -0.872 -1.205 -1.175", "O -1.940 1.174 -1.977", "H -0.822 1.285 2.871", "H 2.945 0.291 2.158", "H -0.344 -1.583 0.410", "H 0.518 -2.089 1.665", "H 1.223 0.153 -2.888", "H -1.303 -1.795 -1.811", "H -2.653 1.261 -1.327"], "the reactants' complex": ["O -1.587 2.601 -0.614", "Si -1.396 1.332 0.441", "O -0.804 1.951 1.873", "O -2.813 0.632 0.795", "O -0.263 0.425 -0.203", "Al 1.353 -0.272 0.075", "O 1.655 0.904 1.611", "O 2.260 1.025 -1.033", "O 3.164 -0.980 0.364", "O -4.025 -3.398 -1.315", "C -3.450 -2.393 -0.842", "O -4.000 -1.299 -0.515", "C -1.926 -2.465 -0.637", "O -1.509 -2.625 0.542", "O -1.209 -2.335 -1.668", "O 1.173 -1.486 -1.386", "O 0.771 -1.694 1.251", "O 0.921 3.188 -1.631", "H -2.245 3.283 -0.414", "H -1.347 1.893 2.673", "H -3.216 -0.112 0.247", "H 2.177 0.602 2.372", "H 1.745 1.867 -1.262", "H 3.918 -0.370 0.427", "H 3.293 -1.670 1.035", "H 0.828 1.337 1.952", "H 2.650 0.699 -1.860", "H 1.811 -2.212 -1.457", "H 0.230 -1.887 -1.500", "H 0.688 -1.477 2.193", "H -0.116 -2.119 0.964", "H -0.003 3.087 -1.301", "H 1.273 3.969 -1.177"], "saddle 1": ["O -2.749 1.091 2.265", "Si -1.738 -0.144 2.725", "O -1.582 0.008 4.354", "O -2.376 -1.617 2.440", "O -0.386 0.150 1.919", "Al 0.206 0.806 0.400", "O -1.122 2.201 0.507", "O 1.334 -0.693 0.122", "O 0.014 0.980 -1.469", "O -1.868 -2.802 0.078", "C -1.460 -1.990 -0.786", "O -1.727 -0.752 -0.811", "C -0.527 -2.525 -1.896", "O -1.027 -3.182 -2.825", "O 0.715 -2.239 -1.773", "O 1.658 1.916 0.672", "O 2.007 -0.029 -2.884", "O 3.474 1.549 -1.089", "H -3.683 1.106 2.518", "H -1.198 -0.731 4.848", "H -2.244 -2.034 1.544", "H -1.445 2.643 -0.295", "H 1.103 -1.360 -0.642", "H -0.738 0.344 -1.640", "H 0.774 0.688 -2.056", "H -1.900 1.995 1.092", "H 1.485 -1.220 0.923", "H 1.516 2.865 0.819", "H 2.434 1.800 0.002", "H 1.688 -0.947 -2.741", "H 2.041 0.105 -3.844", "H 3.069 0.929 -1.738", "H 4.254 1.087 -0.742"], "intermediate 1": ["O -2.228 1.841 1.439", "Si -2.091 0.378 0.684", "O -2.431 -0.808 1.771", "O -3.270 0.416 -0.480", "O -0.713 0.152 -0.046", "Al 0.839 -0.283 -0.763", "O 0.609 -2.167 -0.302", "O 2.569 -0.851 -1.545", "O 0.143 -0.648 -2.531", "O 1.566 2.793 0.816", "C 1.616 2.194 1.932", "O 1.721 2.731 3.049", "C 1.524 0.628 1.900", "O 1.166 0.036 2.926", "O 1.838 0.046 0.801", "O -0.129 -2.239 2.227", "O 1.150 1.534 -1.357", "O -2.230 0.318 -3.020", "H -1.731 1.966 2.261", "H -1.686 -1.417 1.983", "H -4.175 0.666 -0.245", "H 3.373 -0.616 -1.053", "H 2.747 -0.666 -2.482", "H -0.772 -0.259 -2.730", "H 0.116 -1.576 -2.815", "H -0.019 -3.007 2.807", "H 0.337 -2.306 0.654", "H -2.681 0.408 -2.145", "H 1.351 2.087 -0.513", "H 1.877 1.688 -1.980", "H 1.368 -2.749 -0.465", "H 0.431 -1.509 2.599", "H -2.184 1.218 -3.377"], "saddle 2": ["O 0.509 -1.692 -2.349", "Si 0.483 -2.180 -0.765", "O 1.991 -2.352 -0.150", "O -0.214 -3.670 -0.814", "O -0.365 -1.093 0.032", "Al -0.560 0.416 0.877", "O -2.336 0.952 0.790", "O -0.161 1.548 -0.597", "O -0.918 -0.626 2.519", "O 0.322 1.563 1.966", "C 1.380 1.479 2.711", "O 1.673 2.303 3.571", "C 2.305 0.254 2.438", "O 2.894 -0.260 3.401", "O 2.361 -0.102 1.221", "O -1.039 0.479 -2.891", "O 2.441 1.827 -0.679", "O -3.391 0.862 -1.530", "H 0.890 -2.277 -3.021", "H 2.277 -1.592 0.420", "H -0.157 -4.223 -0.021", "H -0.483 1.231 -1.486", "H -0.825 0.896 -3.739", "H -1.189 -0.200 3.349", "H -1.411 -1.460 2.444", "H 2.841 1.473 -1.488", "H -2.795 0.962 -0.134", "H -2.619 0.707 -2.126", "H -0.504 -0.351 -2.841", "H 0.822 1.738 -0.708", "H -2.964 0.579 1.429", "H 2.524 1.105 -0.006", "H -3.780 1.702 -1.820"], "intermediate 2": ["O 2.916 -0.296 1.469", "Si 1.733 0.764 0.997", "O 2.413 2.010 0.145", "O 0.998 1.382 2.333", "O 0.745 -0.010 0.030", "Al -0.975 -0.491 -0.102", "O -1.451 1.249 -0.854", "O -0.588 -2.296 0.504", "O -0.829 -1.151 -1.916", "O -2.824 -0.939 -0.115", "C -3.500 -0.647 0.942", "O -4.699 -0.845 1.114", "C -2.619 0.015 2.050", "O -3.094 0.363 3.126", "O -1.391 0.132 1.682", "O 0.627 2.561 -1.888", "O 1.732 -2.807 1.625", "O 0.539 0.367 -3.553", "H 3.518 -0.049 2.188", "H 2.932 2.687 0.605", "H 0.069 1.073 2.416", "H 0.299 -2.501 0.938", "H -1.273 -2.800 0.969", "H -0.278 -0.603 -2.563", "H -0.544 -2.074 -2.006", "H 2.259 -1.975 1.588", "H -2.228 1.306 -1.432", "H 1.429 0.028 -3.733", "H 1.336 2.522 -1.203", "H 2.240 -3.455 1.113", "H -0.723 1.796 -1.266", "H 0.559 3.487 -2.167", "H 0.674 1.198 -3.038"], "saddle 3": ["O -0.523 -2.900 2.219", "Si -0.306 -1.283 2.053", "O 1.275 -1.036 2.450", "O -1.346 -0.442 2.974", "O -0.452 -0.791 0.501", "Al -1.151 0.804 -0.236", "O 0.279 1.929 0.529", "O -2.259 1.128 1.164", "O -2.485 -0.370 -1.171", "O -1.504 3.389 -3.185", "C -1.242 2.489 -2.391", "O -1.827 2.269 -1.266", "C -0.108 1.454 -2.678", "O 0.561 1.508 -3.708", "O 0.014 0.591 -1.736", "O 2.590 0.618 0.723", "O 2.909 -1.111 -1.386", "O 0.608 -2.231 -1.140", "H -1.425 -3.251 2.177", "H 1.618 -1.345 3.302", "H -1.805 0.274 2.414", "H 0.094 2.296 1.408", "H -2.480 2.053 1.335", "H -2.751 -1.167 -0.682", "H -3.308 0.058 -1.460", "H 2.871 -0.434 -0.665", "H 1.195 1.529 0.573", "H 3.369 1.078 1.073", "H 2.283 0.011 1.438", "H 2.955 -0.603 -2.212", "H 0.727 -3.125 -0.777", "H 1.542 -1.830 -1.283", "H 0.084 -1.559 -0.359"], "intermediate 3": ["O -0.700 -2.605 2.003", "Si 0.099 -1.173 1.963", "O 1.676 -1.365 2.355", "O -0.720 -0.111 2.848", "O 0.157 -0.580 0.411", "Al -0.563 1.079 -0.401", "O -2.069 0.043 -1.084", "O -1.475 1.551 1.088", "O 1.019 2.011 0.260", "O -0.737 3.575 -3.429", "C -0.555 2.673 -2.616", "O -1.081 2.581 -1.445", "C 0.388 1.471 -2.939", "O 0.980 1.383 -4.008", "O 0.445 0.625 -1.965", "O 3.149 0.600 0.929", "O -2.947 -2.020 0.312", "O 1.524 -1.791 -1.388", "H -0.248 -3.418 1.728", "H 1.948 -1.828 3.163", "H -1.108 0.642 2.264", "H -2.019 -0.254 -2.006", "H -2.436 1.589 0.995", "H 0.861 2.617 1.001", "H 1.843 1.480 0.490", "H -3.702 -1.781 0.871", "H -2.402 -0.739 -0.545", "H 2.802 -0.146 1.463", "H 3.551 0.186 0.150", "H -2.268 -2.358 0.932", "H 2.475 -1.818 -1.198", "H 1.391 -1.000 -1.954", "H 0.725 -1.120 -0.249"], "saddle 4": ["O 2.608 2.790 -1.619", "Si 2.903 1.266 -1.107", "O 4.233 0.862 -1.982", "O 3.265 1.131 0.476", "O 1.588 0.346 -1.456", "Al -0.328 0.363 0.908", "O 1.197 0.247 1.814", "O -0.408 -1.505 0.621", "O -1.627 0.527 2.223", "O -2.273 1.993 -2.071", "C -1.546 1.671 -1.141", "O -1.552 0.542 -0.515", "C -0.451 2.621 -0.579", "O -0.142 3.669 -1.141", "O 0.108 2.143 0.477", "O 1.708 -2.321 -0.785", "O -3.811 -0.721 1.788", "O -2.795 -2.446 -0.130", "H 1.763 3.227 -1.407", "H 4.774 0.122 -1.670", "H 2.508 0.808 1.059", "H -1.255 -1.895 0.270", "H 0.355 -1.915 0.128", "H -2.534 0.061 2.078", "H -1.364 0.402 3.149", "H -3.059 -2.268 -1.047", "H 1.399 -0.613 2.207", "H 1.661 -0.622 -1.293", "H 1.600 -3.007 -1.463", "H -4.503 -0.157 1.406", "H -3.561 -1.353 1.072", "H 2.496 -2.576 -0.277", "H -2.957 -3.394 0.006"], "the products' complex": ["O -1.596 -1.713 0.504", "Si -2.861 -0.733 0.150", "O -3.736 -0.730 1.532", "O -2.310 0.725 -0.327", "O -3.847 -1.316 -1.023", "Al 1.413 0.745 0.156", "O -0.126 1.452 0.772", "O 2.485 2.288 0.707", "O -1.120 1.047 -2.781", "O 0.696 -0.871 -0.576", "C 1.550 -1.668 -1.135", "O 1.295 -2.746 -1.655", "C 3.005 -1.107 -1.069", "O 3.944 -1.723 -1.564", "O 3.071 0.021 -0.452", "O 1.754 -0.088 1.887", "O 1.151 1.574 -1.591", "O -0.244 -1.442 2.909", "H -0.749 -1.498 0.032", "H -4.617 -0.329 1.525", "H -1.446 1.054 0.130", "H 2.038 3.144 0.813", "H 3.337 2.459 0.273", "H -1.091 0.192 -3.239", "H -1.673 0.891 -1.977", "H -0.838 -1.582 2.136", "H -0.263 1.424 1.728", "H -3.577 -1.220 -1.949", "H 2.552 -0.632 1.967", "H 1.273 2.535 -1.642", "H 0.294 1.364 -2.085", "H 0.996 -0.607 2.308", "H -0.760 -0.912 3.536"]}, "run_times": ["search by a learned potential (OrbMol-v2) plus a model of solvation (33 atoms): 1,153 s on 32 vCPUs (AMD EPYC).", "convergence of saddles, with the descents to their ends, by B3LYP-D4 in C-PCM water, in PySCF, 6 runs (33 atoms): 823 to 2,088 s each on 16 vCPUs (AMD EPYC, Intel Xeon).", "relaxation of the lowest candidates by B3LYP-D4 in C-PCM water, in PySCF, 10 runs (33 atoms): 494 to 1,123 s each on 16 vCPUs (AMD EPYC, Intel Xeon).", "search by a learned potential (OrbMol-v2) plus a model of solvation, 6 runs (15 to 33 atoms): 177 to 2,814 s each on 16 vCPUs (AMD EPYC, Intel Xeon).", "vibrations by B3LYP-D4 in C-PCM water, in PySCF, 10 runs (33 atoms): 1,181 to 2,001 s each on 32 vCPUs (AMD EPYC, Intel Xeon).", "def2-TZVPD single points in PySCF, in four functionals in SMD water, and in ωB97M-V also in C-PCM and a vacuum, 16 runs (33 atoms): 1,064 to 2,105 s each on 8 vCPUs (AMD EPYC, Intel Xeon).", "relaxation of the lowest candidates by B3LYP-D4 in C-PCM water, in PySCF (16 atoms): 190 s on 8 vCPUs (AMD EPYC).", "vibrations by B3LYP-D4 in C-PCM water, in PySCF, 4 runs (15 to 17 atoms): 163 to 237 s each on 16 vCPUs (AMD EPYC, Intel Xeon).", "relaxation of the lowest candidates by B3LYP-D4 in C-PCM water, in PySCF, 6 runs (8 to 17 atoms): 57 to 302 s each on 4 vCPUs (AMD EPYC).", "def2-TZVPD single points in PySCF, in four functionals in SMD water, and in ωB97M-V also in C-PCM and a vacuum, 6 runs (8 to 17 atoms): 79 to 547 s each on 4 vCPUs (AMD EPYC, Intel Xeon).", "search by a learned potential (OrbMol-v2) plus a model of solvation, 2 runs (8 to 9 atoms): 61 to 208 s each on 4 vCPUs (AMD EPYC).", "vibrations by B3LYP-D4 in C-PCM water, in PySCF, 2 runs (8 to 9 atoms): 62 to 72 s each on 4 vCPUs (AMD EPYC)."]}